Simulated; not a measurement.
{"formula": "Ti3Ni4Si4", "space_group": "Immm", "property": "Bader charges", "method": {"name": "r²SCAN, with Bader's analysis of the density", "program": "our DFT code", "known_error": "In our tests on over 100 crystals, our DFT code's and VASP's mean charges of an element differed by 0.01 e in the median, and by about 0.3 e at most, in perchlorates, where our DFT code's match a calculation with all the electrons."}, "notes": ["Sites are numbered by element in the order of the structure's list, and are given only where an element's atoms differ by 0.05 e or more.", "A Bader charge is not an oxidation state: in a salt it's usually smaller, and in an alloy it also counts how the atoms share the space.", "Our own script averages the atoms' charges, and gives any maximum of the density on a bond between two like atoms of a non-metal or metalloid to those atoms.", "Electrons between the atoms, as in an electride, count as an atom's unless the density has a maximum there."], "structure": {"cell": {"a": 3.706, "b": 6.273, "c": 12.107}, "sites": [["Ti", "2a", 0, 0, 0], ["Ti", "4j", 0.5, 0, 0.3766], ["Ni", "8l", 0, 0.2998, 0.3228], ["Si", "4h", 0, 0.1934, 0.5], ["Si", "4i", 0, 0, 0.2144]], "relaxed_in": "r²SCAN", "starting_structure": "a calculated one from the Alexandria database"}, "values": {"mean_charges_e": {"Ti": 1.43, "Ni": -0.69, "Si": -0.38}, "charges_of_unlike_sites_e": {"Ti1": 1.37, "Ti2": 1.46, "Si1": -0.79, "Si2": 0.03}, "mean_basin_volumes_Å3": {"Ti": 10.0, "Ni": 12.9, "Si": 14.8}}, "ground_state": {"method": "r²SCAN", "program": "our DFT code", "energy_above_hull_meV_per_atom": 3, "magnetic_order": "none"}, "run_times": {"this_property": ["Our DFT code, r²SCAN single point with Bader charges (11 atoms, 648 k-points): 51 s on 4 vCPUs (AMD EPYC)."]}}